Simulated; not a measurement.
{"property": "binding energies and charge levels of a defect pair", "host": "quartz-type GeO₂", "formula": "GeO2", "space_group": "P3_121", "defect": "Al on a site of Ge next to Si on a site of Ge", "symbol": "Al_Ge–Si_Ge", "method": "The defects' values and the gaps are calculated by DFT, and not measured. The main ones are the hybrid HSE06's, with PBE0's and r²SCAN's beside them where those were obtained. The program is the DFT code, a plane-wave PAW code, at 420 eV, with one mean-value k-point in each supercell. In every functional the cell is held at r²SCAN's lattice, and the host's sites and the distances between them are r²SCAN's. At each charge r²SCAN relaxed many starts in the small cell (sites, bonds made or broken, spins and random moves), and the best of those in the main cell. HSE06 then relaxed the best few at the charges that might be stable, with further starts where a carrier might settle on one atom. PBE0, whose gap is wider, relaxed HSE06's lowest states again. Charged cells have Kumagai and Oba's correction (Phys. Rev. B 89, 195205), by our own code, with the static permittivity. Band edges are the perfect crystal's in the same functional, a hybrid's from a coarse mesh plus r²SCAN's change to a fine one, and they aren't shifted to the measured gap. As a check of the size, r²SCAN's lowest structures were relaxed again in the large cell. There is no spin–orbit coupling, dispersion term or vibrational energy. Each run's spin is collinear and fixed. Open shells with no net spin were tried only on dangling bonds in a covalent crystal, or where some moments had turned over by themselves. Holes on separate anions were mostly tried only with parallel spins, so their net spin is undecided.", "known_error": "Against 60 measured levels of pairs, most of them in Si and none a deep one in an oxide, this method's HSE06 missed by 0.09 eV on average and by at most 0.42, so close levels or spins may be in the wrong order, and 14 of the 60 came out metastable or at or beyond a band's edge. Against 18 measured binding energies HSE06 missed by 0.21 eV on average and by at most 0.74, nearly always binding too strongly. Other functionals' values weren't checked against measurements. Levels in wide-gap oxides and nitrides are probably less sure, since they move with the share of exact exchange. The large cell moved about 95% of r²SCAN's levels and bindings by 0.09 eV or less, though it tends to move a layered host's further. Searching 61 defects again, with three times the random moves, found a lower state in HSE06 for 5 of them, by 0.2 to 0.5 eV, and at 7 of 183 stable charges.", "definitions": "The two parts are nearest neighbours of their kinds of site, and an interstitial lies beside its partner or on an atom beside it. A binding energy is the separate parts' energy less the pair's, so it's positive where they attract. At a fixed charge the parts share it in the cheapest way that their counted states allow, which may leave a hole (h⁺) or an electron (e⁻) to the crystal. At a given Fermi level each has its own stable charge, and electrons come and go at that level. A neutral defect is the lowest of its neutral state and its charged ones with their carriers given to the crystal, at the band's edge or self-trapped. Each charge has the lowest sites, shape and spin that were found for it, so a level may join states on unlike sites. Levels are thermodynamic. Stable charges, structures and unlabelled values are HSE06's. A level at or just beyond an edge is of a localised state, and may lie inside the real gap, above all where HSE06's is too narrow. Another functional's values are for the same charges, from its own valence band, and may lie outside its own gap. They're left out where no such state was obtained in it, or its lowest isn't counted. A state isn't counted if a carrier has over 30% of its weight spread on the far half of the atoms, so shallow, hydrogen-like levels are missing, and such a donor or acceptor shows as charged across the gap. Nor is one in which the host breaks down at an extreme charge, by joining its anions with more holes than the parts bring or by further atoms leaving their sites, though most that have a milder charge's shape do count, as do most pairs with v_O at +2. Such states weren't searched in full. A state's energy is its cell's less the perfect cell's, with its electrons exchanged at the valence band's top and no reservoir for its atoms. Its nearest atoms are in Å from its middle. An atom's moment is the spin in its share of the cell, which can be a neighbour's dangling bond's. A small v is a vacancy.", "band_gap_eV": {"HSE06": 5.47, "PBE0": 6.21, "r2SCAN": 4.22}, "binding_energies": {"at_fixed_charge": [{"reaction": "Al_Ge(+1) + Si_Ge(0) → Al_Ge–Si_Ge(+1)", "binding_eV": {"HSE06": 0.0, "PBE0": -0.01, "r2SCAN": 0.08, "r2SCAN_in_the_large_cell": 0.08}}, {"reaction": "Al_Ge(0) + Si_Ge(0) → Al_Ge–Si_Ge(0)", "binding_eV": {"HSE06": 0.07, "PBE0": 0.07, "r2SCAN": 0.06, "r2SCAN_in_the_large_cell": 0.06}}, {"reaction": "Al_Ge(-1) + Si_Ge(0) → Al_Ge–Si_Ge(-1)", "binding_eV": {"HSE06": 0.02, "PBE0": 0.02, "r2SCAN": 0.02, "r2SCAN_in_the_large_cell": 0.02}}], "by_fermi_level_in_HSE06": [{"fermi_level": "the host's own trapped hole's", "reaction": "Al_Ge(+1) + Si_Ge(0) → Al_Ge–Si_Ge(+1)", "binding_eV": {"HSE06": 0.0}}, {"fermi_level": "mid-gap", "reaction": "Al_Ge(-1) + Si_Ge(0) → Al_Ge–Si_Ge(-1)", "binding_eV": {"HSE06": 0.02}}, {"fermi_level": "the conduction band's bottom", "reaction": "Al_Ge(-1) + Si_Ge(0) → Al_Ge–Si_Ge(-1)", "binding_eV": {"HSE06": 0.02}}], "between_neutral_defects_in_HSE06": {"binding_eV": {"HSE06": 0.07}, "with_their_carriers_in_the_crystal": []}}, "stable_charges_in_HSE06": [1, 0, -1], "charge_transition_levels": [{"transition": "(+1/0)", "above_valence_band_eV": {"HSE06": 0.45, "PBE0": 0.84, "r2SCAN": -0.07, "r2SCAN_in_the_large_cell": -0.05}, "below_conduction_band_in_HSE06_eV": 5.02}, {"transition": "(0/-1)", "above_valence_band_eV": {"HSE06": 1.49, "PBE0": 1.89, "r2SCAN": 0.87, "r2SCAN_in_the_large_cell": 0.88}, "below_conduction_band_in_HSE06_eV": 3.97}], "parts_alone": {"Al_Ge": {"stable_charges_in_HSE06": [1, 0, -1], "charge_transition_levels": [{"transition": "(+1/0)", "above_valence_band_eV": {"HSE06": 0.51, "PBE0": 0.91, "r2SCAN": -0.09, "r2SCAN_in_the_large_cell": -0.08}, "below_conduction_band_in_HSE06_eV": 4.95}, {"transition": "(0/-1)", "above_valence_band_eV": {"HSE06": 1.45, "PBE0": 1.84, "r2SCAN": 0.84, "r2SCAN_in_the_large_cell": 0.84}, "below_conduction_band_in_HSE06_eV": 4.02}]}, "Si_Ge": {"stable_charges_in_HSE06": [0], "charge_transition_levels": []}}, "states": [{"method": "HSE06", "charge": 1, "stable_for_fermi_levels_eV": [0.0, 0.45], "net_spin_μB": 2, "structure": "One Al lies on a 4-fold site of Ge, with 4 O at 1.68 to 1.84 Å. One Si lies on a 4-fold site of Ge, with 4 O at 1.59 to 1.70 Å. Those two atoms are 3.29 Å apart. Its largest moments, in μB, are 0.86 on O, 0.77 on O and 0.10 on O.", "energy_eV": {"HSE06": 7412.93}, "of_which_Kumagai_Oba_correction_eV": 0.146, "nearest_atoms": ["Al -1.30 0.16 0.99", "Si 1.30 -0.16 -0.99", "O 2.69 -0.35 -0.24", "O 0.68 -1.56 -1.47", "O 1.19 0.93 -2.16", "O -1.27 -0.73 2.42", "O -2.15 -0.27 -0.40", "O 0.32 0.51 0.23", "O -1.79 1.80 1.68"], "next_state_found": {"method": "HSE06", "higher_by_eV": {"HSE06": 0.08}, "net_spin_μB": 2, "structure": "One Al lies on a 4-fold site of Ge, with 4 O at 1.68 to 1.84 Å. One Si lies on a 4-fold site of Ge, with 4 O at 1.59 to 1.70 Å. Those two atoms are 3.35 Å apart. Its largest moments, in μB, are 0.83 on O, 0.74 on O, 0.18 on O and 0.14 on O."}}, {"method": "HSE06", "charge": 0, "stable_for_fermi_levels_eV": [0.45, 1.49], "net_spin_μB": 1, "structure": "One Al lies on a 4-fold site of Ge, with 4 O at 1.70 to 1.87 Å. One Si lies on a 4-fold site of Ge, with 4 O at 1.59 to 1.63 Å. Those two atoms are 3.14 Å apart. Its largest moments, in μB, are 0.82 on O and 0.11 on O.", "energy_eV": {"HSE06": 7413.377}, "of_which_Kumagai_Oba_correction_eV": 0, "nearest_atoms": ["Al -1.18 0.26 1.00", "Si 1.18 -0.26 -1.00", "O 0.30 0.36 0.17", "O 2.71 -0.49 -0.47", "O 0.63 -1.71 -1.50", "O 1.14 0.71 -2.31", "O -1.90 1.74 1.48", "O -1.45 -0.95 2.20", "O -2.22 -0.53 -0.35"], "next_state_found": {"method": "HSE06", "higher_by_eV": {"HSE06": 0.11}, "net_spin_μB": 1, "structure": "One Al lies on a 4-fold site of Ge, with 4 O at 1.70 to 1.88 Å. One Si lies on a 4-fold site of Ge, with 4 O at 1.59 to 1.63 Å. Those two atoms are 3.03 Å apart. Its largest moments, in μB, are 0.86 on O."}}, {"method": "HSE06", "charge": -1, "stable_for_fermi_levels_eV": [1.49, 5.47], "net_spin_μB": 0, "structure": "One Al lies on a 4-fold site of Ge, with 4 O at 1.74 to 1.75 Å. One Si lies on a 4-fold site of Ge, with 4 O at 1.58 to 1.64 Å. Those two atoms are 3.08 Å apart.", "energy_eV": {"HSE06": 7414.872}, "of_which_Kumagai_Oba_correction_eV": 0.385, "nearest_atoms": ["Al -1.22 0.21 0.92", "Si 1.22 -0.21 -0.92", "O 0.40 0.36 0.31", "O 0.69 -1.65 -1.47", "O 2.78 -0.43 -0.45", "O 1.16 0.77 -2.23", "O -1.85 1.75 1.45", "O -2.11 -0.47 -0.43", "O -1.37 -0.83 2.32"]}], "search": {"charges_tried": [-3, -2, -1, 0, 1, 2], "r2SCAN_relaxations_in_the_small_cell": 220, "r2SCAN_relaxations_in_the_main_cell": 25, "HSE06_relaxations": 19}, "host_crystal": {"lattice": "relaxed in r²SCAN", "primitive_cell_Å": ["4.9865 0.0000 0.0000", "-2.4932 4.3184 0.0000", "0.0000 0.0000 5.6772"], "atoms_Å": ["Ge 2.2495 0.0000 1.8924", "Ge -1.1247 1.9481 3.7848", "Ge 1.3685 2.3703 0.0000", "O -1.2737 3.0090 2.4028", "O 0.5242 1.7109 4.2952", "O 0.7495 3.9169 0.5104", "O 3.2427 0.4015 3.2744", "O 1.2196 1.3094 1.3820", "O 3.0174 2.6075 5.1668"], "static_permittivity_in_r2SCAN_xx_yy_zz": [5.9, 5.9, 6.0], "supercells": {"small": {"atoms": 72, "nearest_image_Å": 10.3}, "main": {"atoms": 126, "nearest_image_Å": 12.4, "matrix": [[0, 1, -2], [2, -1, 0], [-3, -2, 0]], "k_point": [0.23, 0.353, -0.208]}, "large": {"atoms": 270, "nearest_image_Å": 16}}}, "notes_on_the_results": {"notes_with_values_in_HSE06_unless_they_name_another_method": ["In HSE06 the host traps a hole by itself, 0.03 eV from the band's edge, so a further one that a defect holds no more than 0.05 eV deeper isn't counted."]}, "run_times": ["search of many r²SCAN relaxations, four at a time, in the small cell, 8 runs (72 atoms): 501 to 2,199 s each on 16 vCPUs (AMD EPYC, Intel Xeon).", "r²SCAN relaxation, in the main cell, 26 runs: 32 to 386 s each on 8 vCPUs (AMD EPYC, Intel Xeon).", "HSE06 band edges, in the primitive cell (9 atoms): 16 s on 32 vCPUs (AMD EPYC).", "r²SCAN band edges, in the primitive cell, 2 runs (9 atoms): 5 to 15 s each on 32 vCPUs (AMD EPYC).", "HSE06 relaxation, in the main cell, 20 runs: 5 to 27 s each on one H100.", "r²SCAN relaxation, in the large cell, 4 runs: 4 to 10 s each on one H100.", "PBE0 relaxation, in the main cell, 4 runs: 5 to 14 s each on one H100.", "PBE0 band edges, in the primitive cell (9 atoms): 15 s on 32 vCPUs (AMD EPYC)."]}